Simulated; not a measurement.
{"material": "amorphous SiO₂/largely crystalline HfO₂ with an oxide layer of Po, at 10.9×10¹⁴ cations/cm²", "family": "thinner and thicker dipole layers between amorphous silica and largely crystalline hafnia", "design": {"dopant": "Po", "codopant": null, "share": 50, "cations": 12}, "added_cations_1e14_per_cm2": {"Po": 10.88}, "method": "Learned potentials made this structure. NEP89 quenched the two films, and PET-MAD relaxed them, and then, with every mass set to 25 u, melted the middle of the stack at 5000 K, held it at 3200 K for 4.5 ps, cooled it to 1400 K in 9 ps and then to 100 K, and relaxed it. r²SCAN at 500 eV (PAW, Γ point, dipole correction) then relaxed it for up to 12 steps, towards 0.12 eV/Å. Atoms tagged 0 stayed where the potentials put them, and those tagged 2 moved as one body. The undoped stacks' and crystalline oxides' values were calculated beforehand in the DFT code, with the same PAW files. A threshold shift is the vacuum step of a blank, which is the same stack with a layer of HfO₂, less this stack's. The blank's layer has as many cations as this one. What HSE06 adds to the blank is taken from a blank with eight. No cell was tested for whether bonds still join the silica to the hafnia.", "check_against_measurements": "At this dose the method failed its check. With La, Al and Y, mean shifts from the blank were 0.37 V off, where predicting no shift gives 0.29, though the three came out in the measured order. From the stack with no layer, which wasn't the check's zero, they were 0.20 V off. The measured values were interpolated or scaled from other doses, and the other elements and quantities are unchecked at this one. No measured shift was compared for Po.", "limits": "There is no silicon channel, gate metal or fixed charge, and the layer was put at the interface by hand. The potentials have no explicit long-range electrostatics. PET-MAD's energies favour large dipoles more than r²SCAN's do, so it probably exaggerates differences between layers. The slab's free faces can set its gap. The melt's height is fixed by an assumed volume for each oxide, which the added thickness mostly repeats.", "note": "This is one small glass. Its step scatters from glass to glass by 0.6 to 1.2 V, depending on the layer, so only the mean of many is a prediction. A state's shares are as the DFT code divides it among the atoms, and another division would give other shares.", "zero_of_the_shifts": "The blank only adds HfO₂ to HfO₂, which should shift nothing, yet its vacuum step lies 0.41 ± 0.05 V from that of the stack with no layer, for an unknown cause. So the zero of these shifts is unsure by about that much, and those from the blank were mostly more negative than the measured ones.", "threshold_shift_of_all_cells_V": {"mean": -0.994, "standard_error": 0.062, "cells": 125, "mean_from_the_stack_with_no_layer": -0.578}, "r2SCAN": {"vacuum_step_hafnia_less_silica_eV": -1.871, "slab_gap_eV": 0.613, "highest_filled_state_shares": {"O": 0.92, "Si": 0.08, "Hf": 0.0, "Po": 0.0}, "lowest_empty_state_shares": {"O": 0.52, "Si": 0.01, "Hf": 0.03, "Po": 0.44}, "threshold_shift_V": 0.859, "largest_force_left_eV_per_angstrom": 0.415, "dopants": {"Po": {"effective_coordination_number": 3.9, "oxygen_bond_angstrom": 2.132, "share_of_its_oxygens_on_Si": 0.42, "share_of_its_oxygens_on_Hf": 0.39}}, "Si_O_Si_bridges": 37, "oxygens_on_one_Si": 22, "O_O_bonds": 1}, "structure_from_the_learned_potentials": {"cell_angstrom": [10.5, 10.5, 31.0], "elements": "O O Si O O O O O O Si Si O Si Si Si O O O Si O O O Si O O O Si Si O O Si O O O Si O Si O O Si O O O O O Si O Si O Si Si O O Si Si Si O O O O O Si O O O O Si Si O O O O Hf O O Hf Hf O O Hf O O O Hf O O O O O O O O O Hf O O O Hf Hf O O Hf O Hf O O Hf O Hf O Hf O O O Hf O Hf Hf O O O O O Hf Hf O Hf Hf Hf Hf O O O O O O Hf O O O O Hf O O O O O Po O O O Po O Po Po Po Po O Po O O O O Po O O Po Po Po O O O O O O O O Po O O", "tags": "011110111000001011111011111000010110111000100010011000110110111011010101211221211111222112112222112221111222212121111222221121121111112211222222111111111111111111111111111111111111", "positions_angstrom": [[4.499, 5.243, 7.998], [2.492, 3.25, 9.222], [8.808, 7.251, 12.458], [4.679, 3.983, 13.132], [2.96, 9.783, 12.18], [5.368, 9.921, 7.828], [5.799, 1.865, 12.107], [8.601, 8.393, 9.025], [10.106, 8.146, 12.035], [0.792, 3.009, 8.649], [7.914, 2.068, 6.374], [8.447, 5.785, 8.508], [2.76, 0.124, 5.634], [0.438, 2.083, 5.864], [8.785, 6.912, 9.585], [2.792, 8.955, 5.22], [0.54, 9.052, 9.622], [10.01, 9.894, 7.25], [0.56, 7.875, 10.696], [7.99, 6.827, 11.065], [10.333, 6.563, 10.041], [0.823, 3.657, 5.479], [3.301, 8.737, 10.964], [5.873, 0.935, 9.829], [8.969, 1.894, 11.871], [9.183, 5.821, 13.185], [3.892, 3.958, 17.752], [3.788, 9.513, 8.021], [1.086, 4.467, 7.93], [6.609, 2.054, 5.369], [2.963, 7.455, 6.051], [4.694, 7.985, 11.237], [4.731, 3.863, 5.744], [0.925, 0.868, 11.432], [3.802, 4.297, 9.28], [4.02, 1.155, 5.215], [5.979, 2.995, 13.221], [2.098, 7.655, 11.046], [3.042, 6.025, 13.067], [8.201, 5.135, 7.051], [9.337, 1.757, 5.621], [6.716, 5.608, 6.482], [9.288, 0.313, 9.782], [8.079, 3.522, 7.078], [2.84, 0.066, 7.253], [6.01, 0.874, 8.244], [5.025, 3.372, 9.926], [5.057, 2.26, 5.902], [9.622, 5.495, 6.28], [10.003, 1.313, 10.773], [4.999, 1.957, 10.708], [3.342, 8.028, 7.528], [1.396, 0.926, 5.174], [5.08, 5.308, 6.469], [1.376, 8.903, 16.343], [8.22, 4.976, 18.655], [7.493, 1.018, 7.565], [6.034, 2.197, 14.648], [6.483, 5.169, 15.015], [1.676, 6.366, 6.068], [3.564, 5.334, 10.546], [2.431, 0.795, 12.018], [0.195, 3.616, 13.103], [4.261, 6.503, 5.671], [3.436, 9.574, 9.609], [9.437, 1.678, 20.52], [0.707, 5.04, 6.418], [9.737, 9.588, 8.74], [0.707, 1.94, 7.446], [2.961, 2.917, 18.573], [5.08, 1.998, 7.514], [7.967, 7.895, 13.704], [9.256, 4.713, 24.287], [4.102, 5.042, 20.289], [3.015, 5.338, 17.713], [4.005, 2.126, 25.393], [7.505, 2.127, 25.395], [0.956, 7.377, 19.567], [5.754, 6.075, 25.768], [0.994, 5.89, 18.118], [5.691, 1.374, 20.043], [3.488, 10.439, 19.782], [9.278, 10.119, 17.556], [2.126, 0.965, 18.475], [0.501, 8.85, 24.011], [9.257, 3.271, 25.817], [4.004, 8.849, 24.008], [7.091, 7.67, 19.945], [3.458, 1.588, 11.061], [4.008, 6.127, 23.809], [5.393, 3.852, 18.452], [0.702, 10.098, 19.941], [7.499, 8.848, 24.01], [9.249, 9.962, 24.294], [7.502, 6.129, 23.809], [9.25, 0.827, 25.767], [2.145, 4.861, 22.203], [2.253, 8.75, 20.274], [5.752, 9.965, 24.297], [7.509, 3.599, 24.001], [2.254, 3.268, 25.811], [0.386, 0.726, 21.564], [4.122, 2.727, 21.472], [9.005, 1.477, 18.577], [4.042, 7.749, 19.848], [0.505, 6.13, 23.808], [5.757, 4.715, 24.286], [5.753, 0.83, 25.774], [0.501, 7.372, 25.397], [9.216, 10.239, 22.218], [4.003, 7.373, 25.397], [5.034, 7.337, 14.004], [9.249, 8.517, 25.822], [2.254, 7.431, 21.802], [0.46, 6.149, 21.561], [2.304, 10.159, 22.088], [7.538, 0.788, 21.604], [0.503, 2.126, 25.391], [2.252, 6.073, 25.764], [4.007, 3.597, 23.999], [2.253, 0.826, 25.764], [0.501, 0.878, 23.808], [8.446, 3.405, 18.412], [5.802, 3.586, 20.587], [7.499, 7.373, 25.398], [0.139, 4.561, 16.843], [4.137, 6.477, 21.758], [2.252, 9.96, 24.292], [7.473, 6.36, 21.717], [4.062, 0.761, 21.608], [9.412, 6.072, 18.679], [0.946, 4.857, 19.94], [5.819, 4.922, 22.165], [7.86, 10.329, 19.716], [4.01, 0.878, 23.81], [2.252, 8.516, 25.82], [2.51, 3.748, 20.58], [9.286, 5.145, 22.165], [7.5, 0.879, 23.811], [0.505, 3.598, 23.997], [5.75, 8.52, 25.826], [2.256, 4.712, 24.286], [9.253, 6.075, 25.766], [5.755, 3.273, 25.812], [2.519, 1.493, 13.513], [7.2, 2.67, 21.581], [7.379, 8.265, 16.235], [6.495, 3.379, 16.379], [7.298, 5.084, 20.017], [5.757, 10.351, 22.151], [2.154, 4.189, 14.868], [2.396, 3.99, 12.906], [7.014, 1.168, 17.501], [5.746, 10.471, 18.569], [3.592, 6.825, 15.249], [9.095, 3.998, 11.917], [8.086, 6.373, 15.285], [10.359, 2.729, 9.911], [8.934, 8.391, 19.37], [0.252, 9.603, 15.368], [1.76, 1.895, 20.589], [4.41, 3.6, 16.235], [7.314, 3.869, 12.926], [3.674, 0.545, 15.23], [2.725, 8.974, 15.3], [0.384, 1.902, 17.89], [8.807, 10.281, 15.639], [0.533, 2.895, 15.794], [5.48, 6.894, 18.513], [2.14, 1.352, 16.233], [5.789, 7.426, 22.047], [7.196, 8.18, 17.652], [4.176, 0.702, 17.326], [1.842, 9.596, 17.712], [7.319, 5.489, 17.376], [9.276, 7.49, 21.281], [4.646, 7.756, 16.846], [4.912, 6.13, 12.049], [1.103, 7.336, 16.628], [9.028, 1.807, 15.877]]}, "structure_after_r2SCAN": {"cell_angstrom": [10.5, 10.5, 31.0], "elements": "O O Si O O O O O O Si Si O Si Si Si O O O Si O O O Si O O O Si Si O O Si O O O Si O Si O O Si O O O O O Si O Si O Si Si O O Si Si Si O O O O O Si O O O O Si Si O O O O Hf O O Hf Hf O O Hf O O O Hf O O O O O O O O O Hf O O O Hf Hf O O Hf O Hf O O Hf O Hf O Hf O O O Hf O Hf Hf O O O O O Hf Hf O Hf Hf Hf Hf O O O O O O Hf O O O O Hf O O O O O Po O O O Po O Po Po Po Po O Po O O O O Po O O Po Po Po O O O O O O O O Po O O", "tags": "011110111000001011111011111000010110111000100010011000110110111011010101211221211111222112112222112221111222212121111222221121121111112211222222111111111111111111111111111111111111", "positions_angstrom": [[4.499, 5.243, 7.998], [2.483, 3.251, 9.238], [8.921, 7.299, 12.415], [4.796, 4.062, 13.137], [2.97, 9.861, 12.176], [5.368, 9.921, 7.828], [5.86, 1.937, 12.119], [8.64, 8.407, 9.023], [10.161, 8.235, 11.941], [0.792, 3.009, 8.649], [7.914, 2.068, 6.374], [8.447, 5.785, 8.508], [2.76, 0.124, 5.634], [0.438, 2.083, 5.864], [8.824, 6.928, 9.559], [2.792, 8.955, 5.22], [0.59, 9.078, 9.519], [9.978, 9.945, 7.199], [0.611, 7.931, 10.612], [8.065, 6.83, 11.064], [10.385, 6.587, 10.003], [0.823, 3.657, 5.479], [3.317, 8.81, 10.969], [5.91, 0.949, 9.835], [9.048, 1.988, 11.895], [9.393, 5.908, 13.152], [4.135, 4.154, 17.736], [3.788, 9.513, 8.021], [1.086, 4.467, 7.93], [6.609, 2.054, 5.369], [2.963, 7.455, 6.051], [4.724, 8.079, 11.231], [4.731, 3.863, 5.744], [0.954, 0.914, 11.353], [3.805, 4.303, 9.277], [4.02, 1.155, 5.215], [6.169, 3.152, 13.124], [2.137, 7.704, 11.016], [3.135, 6.081, 12.999], [8.201, 5.135, 7.051], [9.337, 1.757, 5.621], [6.716, 5.608, 6.482], [9.302, 0.308, 9.795], [8.079, 3.522, 7.078], [2.84, 0.066, 7.253], [6.01, 0.874, 8.244], [5.049, 3.39, 9.909], [5.057, 2.26, 5.902], [9.622, 5.495, 6.28], [10.002, 1.339, 10.756], [5.059, 1.988, 10.713], [3.342, 8.028, 7.528], [1.396, 0.926, 5.174], [5.08, 5.308, 6.469], [1.516, 8.907, 16.206], [8.424, 5.147, 18.636], [7.493, 1.018, 7.565], [6.644, 2.532, 14.539], [6.992, 5.264, 14.918], [1.676, 6.366, 6.068], [3.577, 5.325, 10.547], [2.434, 0.865, 11.988], [0.337, 3.704, 13.126], [4.261, 6.503, 5.671], [3.441, 9.629, 9.603], [9.716, 1.864, 20.477], [0.707, 5.04, 6.418], [9.755, 9.623, 8.669], [0.707, 1.94, 7.446], [3.23, 3.092, 18.57], [5.08, 1.998, 7.514], [8.127, 7.963, 13.684], [9.499, 4.917, 24.242], [4.323, 5.239, 20.243], [3.167, 5.482, 17.689], [4.248, 2.33, 25.347], [7.748, 2.331, 25.349], [1.222, 7.495, 19.599], [5.996, 6.279, 25.722], [1.14, 6.03, 18.109], [5.863, 1.546, 19.978], [3.669, 10.603, 19.706], [9.445, 10.28, 17.488], [2.419, 1.12, 18.274], [0.744, 9.054, 23.966], [9.5, 3.475, 25.771], [4.247, 9.053, 23.963], [7.406, 7.862, 19.874], [3.517, 1.645, 11.076], [4.251, 6.331, 23.764], [5.628, 4.055, 18.446], [0.83, 10.112, 19.978], [7.742, 9.052, 23.964], [9.492, 10.166, 24.249], [7.745, 6.333, 23.764], [9.493, 1.031, 25.721], [2.389, 5.042, 22.156], [2.505, 8.909, 20.287], [5.995, 10.169, 24.252], [7.752, 3.803, 23.955], [2.496, 3.472, 25.765], [0.625, 0.88, 21.527], [4.379, 2.938, 21.462], [9.248, 1.653, 18.549], [4.31, 7.952, 19.79], [0.748, 6.333, 23.762], [6.0, 4.919, 24.24], [5.996, 1.034, 25.728], [0.744, 7.576, 25.352], [9.437, 10.431, 22.183], [4.246, 7.577, 25.352], [5.205, 7.303, 13.9], [9.491, 8.721, 25.776], [2.527, 7.61, 21.806], [0.721, 6.316, 21.518], [2.546, 10.313, 22.048], [7.764, 0.963, 21.574], [0.746, 2.33, 25.346], [2.495, 6.277, 25.718], [4.25, 3.801, 23.954], [2.496, 1.03, 25.719], [0.743, 1.082, 23.762], [8.64, 3.578, 18.356], [6.03, 3.771, 20.55], [7.742, 7.577, 25.353], [0.38, 4.692, 16.76], [4.401, 6.654, 21.724], [2.495, 10.164, 24.247], [7.739, 6.577, 21.666], [4.256, 0.976, 21.545], [9.635, 6.196, 18.725], [1.159, 4.979, 19.922], [6.058, 5.121, 22.118], [8.146, 10.488, 19.701], [4.253, 1.082, 23.764], [2.495, 8.72, 25.774], [2.742, 3.905, 20.542], [9.529, 5.355, 22.108], [7.743, 1.083, 23.765], [0.748, 3.802, 23.952], [5.993, 8.724, 25.781], [2.499, 4.916, 24.24], [9.496, 6.279, 25.72], [5.998, 3.477, 25.767], [2.441, 1.667, 13.426], [7.465, 2.849, 21.479], [7.496, 8.411, 16.151], [6.767, 3.562, 16.324], [7.497, 5.277, 19.985], [5.969, 10.562, 22.093], [2.353, 4.289, 14.768], [2.584, 4.051, 12.812], [7.203, 1.387, 17.451], [5.904, 10.706, 18.482], [3.837, 6.722, 15.248], [9.28, 4.09, 11.877], [8.418, 6.604, 15.306], [10.334, 2.757, 9.888], [9.262, 8.633, 19.394], [0.457, 9.772, 15.251], [2.062, 2.036, 20.664], [4.718, 3.932, 16.201], [7.311, 4.134, 12.496], [3.836, 0.899, 15.058], [2.649, 8.362, 15.133], [0.609, 1.992, 17.947], [9.058, 10.463, 15.572], [0.791, 3.053, 15.659], [5.75, 7.066, 18.5], [2.424, 1.863, 16.257], [6.05, 7.622, 21.978], [7.36, 8.395, 17.566], [4.407, 0.939, 17.292], [2.082, 9.791, 17.448], [7.543, 5.699, 17.351], [9.558, 7.725, 21.265], [4.85, 7.728, 16.798], [4.978, 6.244, 12.023], [0.828, 7.559, 16.813], [9.281, 1.961, 15.827]]}, "run_times": ["melt and quench of 2 cells with the learned potential PET-MAD, 64 runs (180 atoms): 2,282 to 5,614 s each on 4 vCPUs (AMD EPYC, Intel Xeon).", "r²SCAN relaxation, 125 runs (180 atoms): 620 to 2,383 s each on 16 vCPUs (AMD EPYC, Intel Xeon).", "HSE06 single point, 4 runs (180 atoms): 995 to 1,113 s each on 16 vCPUs (AMD EPYC)."]}